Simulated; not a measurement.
{"formula": "ZrAgZn10", "space_group": "Pmmm", "property": "orbital make-up of the electronic states", "method": {"name": "r²SCAN, with Löwdin's projections of the states", "program": "our DFT code", "known_error": "In our tests on 61 crystals, our DFT code and VASP agreed within 0.05 eV on a centre and 1 point on a share nine times in ten, but another choice of orbitals often changes a share by 10 to 60% of itself, and typically moves a centre by 0.1 eV, or by 0.3 for an early metal's d and 0.7 for a metal's p."}, "notes": ["Our DFT code projects the states on free atoms' orbitals, made orthogonal by Löwdin's method, and our own script averages over energy, so counts and shares are approximate.", "A shell's centre is the mean energy of the middle 80% of its filled states, over all its element's atoms, and its marks are the means around their 10% and 90% points. Its count includes its share of the bonds, so a formally empty shell has one too.", "In our tests against measurement (in arXiv:1505.05245 and arXiv:2007.11150), r²SCAN put the d states of Zn and Cd 1.6 to 3.2 eV too high.", "Energies are from the Fermi level, and states are counted down to −12 eV, or −17 for Zr 4d and Zn 3d. A shell may have gaps between its marks, so its centre is a mean and needn't be a level. Weight in a distant band can pull a mark far out, and the centre too.", "Densities of states are of both spins, and are converged to about 5%, except beside narrow peaks and in dips. Those at the Fermi level are averaged over about 0.1 eV, so beside a steep edge they take in its tail."], "caution": "Some of these results are doubtful; see the notes after them.", "values": {"filled_shells": {"Zr 4d": {"electrons_per_atom": 3.8, "centre_eV": -1.71, "lower_mark_eV": -5.9, "upper_mark_eV": -0.3}, "Ag 4d": {"electrons_per_atom": 9.9, "centre_eV": -4.69, "lower_mark_eV": -5.6, "upper_mark_eV": -4.0}, "Zn 3d": {"electrons_per_atom": 10.0, "centre_eV": -7.86, "lower_mark_eV": -8.6, "upper_mark_eV": -7.2}}, "states_at_the_fermi_level_per_eV_per_atom": 0.23, "mean_states_per_eV_per_atom_in_ranges_from_the_fermi_level": {"−1.5 to 0 eV": 0.35, "−0.3 to 0 eV": 0.33, "0 to 0.3 eV": 0.22, "0 to 1.5 eV": 0.25}, "shares_at_the_fermi_level_percent": {"Zr 4d": 41, "Zn 3d": 2, "Ag 4d": 1, "the rest": 56}, "states_at_the_fermi_level_per_eV_per_atom_of_its_element": {"Zr 4d": 1.13, "Ag 4d": 0.022, "Zn 3d": 0.006}}, "structure": {"cell": {"a": 4.174, "b": 5.016, "c": 8.867}, "sites": [["Zr", "1a", 0, 0, 0], ["Ag", "1g", 0, 0.5, 0.5], ["Zn", "1d", 0.5, 0, 0.5], ["Zn", "1f", 0.5, 0.5, 0], ["Zn", "2q", 0, 0, 0.3408], ["Zn", "2r", 0, 0.5, 0.1832], ["Zn", "4v", 0.5, 0.2403, 0.2372]], "relaxed_in": "r²SCAN", "starting_structure": "a calculated one from the Alexandria database"}, "ground_state": {"method": "r²SCAN", "program": "our DFT code", "energy_above_hull_meV_per_atom": 78, "magnetic_order": "none"}, "notes_on_the_results": {"notes": ["Within 1.5 eV of the Fermi level the density of states, per eV and atom and averaged over about 0.1 eV, is highest (0.41) at −0.40 eV. Within 1.5 eV of the Fermi level it is lowest (0.21) at +0.65 eV.", "The rest of the states lies in shells that aren't named, such as most elements' outer s, or in no orbital, as between the atoms. At the Fermi level it is so large that the named shells are a poor description. Most metals' empty p shells aren't projected on, so their neighbours' counts and shares take in part of that weight."]}, "run_times": {"this_property": ["Our DFT code, r²SCAN single point with density of states (12 atoms, 252 k-points, 1,664-point k-mesh for the density of states): 36 s on 16 vCPUs (Intel Xeon)."]}}